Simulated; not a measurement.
{"formula": "Cu2MgSnSe4", "space_group": "Pmn2_1", "property": "spontaneous polarisation and its reversal", "method": {"name": "r²SCAN, with a search for a non-polar structure from which the Berry phase could be followed, at 0 K", "program": "The DFT code, with our own scripts for that search", "known_error": "In our tests on eight crystals a second program repeated the reference's energy within about 4 meV per atom, but those references all had sound paths to their crystals, and lay less than 200 meV per atom above them."}, "notes": ["The reference was relaxed with its symmetry held, and is given with its own axes, origin and order of sites.", "The search went on to far references, which take a large shear, or a shift of over 1.2 Å for some atom or 0.56 Å as a root mean square.", "Of six far references that were found, DFT was given only the two that a learned potential, PET-OMat, chose after relaxing each itself. No value here is the potential's.", "References were sought only in the crystal's primitive cell. An antipolar order that needs a larger cell wasn't tried, and could lie far lower, even below the crystal.", "The values leave out spin–orbit coupling.", "The remaining notes are on the crystal's structure and ground state.", "r²SCAN puts Cu's and Ag's filled d levels too high, so such a compound's gap is typically 0.6 to 1.1 eV too narrow, and can close."], "caution": "Some of these results are doubtful; see the notes after them.", "values": {"spontaneous_polarisation_μC_per_cm2": null, "switching_barrier_upper_bound_meV_per_atom": null, "polar_well_depth_upper_bound_meV_per_atom": null, "ideal_switching_field_upper_bound_MV_per_cm": null, "reference_energy_above_the_crystal_meV_per_atom": 157, "reference_structure": {"space_group": "Pmmn", "origin_choice": 2, "cell": {"a": 5.834, "b": 8.568, "c": 7.539}, "sites": [["Cu", "4e", 0.25, 0.5036, 0.1773], ["Mg", "2a", 0.25, 0.25, 0.6627], ["Sn", "2b", 0.25, 0.75, 0.6749], ["Se", "2a", 0.25, 0.25, 0.3204], ["Se", "2b", 0.25, 0.75, 0.3272], ["Se", "4e", 0.25, 0.0023, 0.8578]]}}, "structure": {"cell": {"a": 8.169, "b": 7.024, "c": 6.703}, "sites": [["Cu", "4b", 0.2501, 0.1702, 0], ["Mg", "2a", 0, 0.3342, 0.4959], ["Sn", "2a", 0, 0.6694, 0.9969], ["Se", "2a", 0, 0.3198, 0.8822], ["Se", "2a", 0, 0.6851, 0.3819], ["Se", "4b", 0.2504, 0.1495, 0.3599]], "relaxed_in": "r²SCAN", "starting_structure": "a calculated one from the Open Quantum Materials Database"}, "ground_state": {"method": "r²SCAN", "program": "dft", "energy_above_hull_meV_per_atom": 25, "magnetic_order": "none"}, "notes_on_the_results": {"notes": ["No polarisation or barrier is given. The reference is a non-polar structure halfway to the reversed crystal, but it has no gap, or one under 0.15 eV, in r²SCAN (whose gaps are usually too narrow). Each atom is taken straight to a nearby place of its kind in the reversed copy, so routes on which a group turns far, and most on which layers slide, aren't tried.", "With no path to it, a reference this high says little of how firmly the crystal is polar, and no depth is given for the polar well.", "A far one, in space group Pmna, lies 87.0 meV per atom above the crystal. It gives no polarisation, since it has no gap, or one under 0.15 eV, in r²SCAN (whose gaps are usually too narrow).", "A far one, in space group I4/mmm, lies 169 meV per atom above the crystal. It gives no polarisation, since it has no gap, or one under 0.15 eV, in r²SCAN (whose gaps are usually too narrow)."]}, "run_times": {"this_property": ["r²SCAN relaxation, 7 runs (16 atoms): from 19 s (48 k-points, 8 steps) to 36 s (48 k-points, 13 steps) on 16 vCPUs (AMD EPYC), summing to 3.1 min.", "r²SCAN single point, 2 runs (16 atoms, 240 k-points): 20 to 22 s each on 16 vCPUs (AMD EPYC).", "The learned potential PET-OMat, screening of polarisation-switching paths (16 atoms, 6 paths): 36 s on 4 vCPUs (Intel Xeon).", "Together these used 63 vCPU-minutes."]}}